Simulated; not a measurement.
{"formula": "MgCuAs", "space_group": "P4/nmm", "property": "point defect", "of": {"defect": "Mg vacancy"}, "method": {"name": "HSE06 supercell at one k-point, with the atoms held where r²SCAN left them after a search in PBEsol, and corrected for its size", "program": "VASP 6.6.1, with our DFT code for the band gap and the permittivities, and pydefect 0.10.1 for the correction"}, "notes": ["Charges from +2 to −2 were calculated, in a supercell of 48 atoms whose images lie 10.1 Å apart. There, at one mean-value k-point, away from Γ, VASP relaxed 18 defect structures with PBEsol, and then, with r²SCAN, the best at each charge that the defect held. A relaxation stops, often at its first step in the second functional, once it is predicted to gain under 4 meV more in the first or 8 meV in the second, and that gain is counted. One that runs out of steps may have up to 50 meV left. The size correction (after Kumagai and Oba) uses a static permittivity of 22 to 26 by axis, from our DFT code's perturbation theory with r²SCAN. That functional gives this crystal a direct gap of only 0.12 eV, so the permittivity is a rough one, from a coarse k-mesh that avoids the points of high symmetry.", "At a charge of 0 or above, the vacancy's holes can bond the anions around it in many ways. So further starting structures brought those anions together, or moved one towards the empty site. The most promising new structures, if any, were also relaxed in r²SCAN, and count where it finds them clearly lower. A still lower one isn't ruled out.", "A shallow level's depth isn't the hybrid's own, since the model takes its mass and permittivity from the study in r²SCAN.", "The remaining notes are on the crystal's structure and ground state.", "A real form can lie above another if it is made at high pressure or temperature. DFT can also misrank two forms, as r²SCAN puts rutile above anatase, and hcp Co above bcc."], "caution": "Some of these results are doubtful; see the notes after them.", "structure": {"origin_choice": 2, "cell": {"a": 3.961, "c": 6.266}, "sites": [["Mg", "2c", 0.25, 0.25, 0.3209], ["Cu", "2a", 0.75, 0.25, 0], ["As", "2c", 0.25, 0.25, 0.7466]], "relaxed_in": "r²SCAN", "starting_structure": "a calculated one from the Materials Project"}, "values": {"host_band_gap_eV": 0.23, "stable_charges": [0, -1, -2], "transition_levels": [{"charges": "0/-1", "above_valence_band_eV": 0.0, "below_conduction_band_eV": 0.23, "kind": "shallow acceptor"}, {"charges": "-1/-2", "above_valence_band_eV": 0.02, "below_conduction_band_eV": 0.21, "kind": "shallow acceptor"}]}, "ground_state": {"method": "r²SCAN", "program": "our DFT code", "energy_above_hull_meV_per_atom": 22, "magnetic_order": "none"}, "notes_on_the_results": {"notes": ["VASP then ran HSE06 on two of the defect's structures and on the perfect cell, with the atoms held. Those are the states that were stable in r²SCAN or might become so, and the hybrid hasn't tested any other charge. The valence-band top is the perfect cell's highest level, moved by r²SCAN's step from its k-point to the true top, and the gap of 0.2 eV is HSE06's by our DFT code.", "As the Fermi level rises through the gap, the defect's charge goes from 0 to −1, then −2. (0/−1) is shallow: no deeper state of its hole was found, and a hydrogen-like model with a calculated band mass of 0.26 free-electron masses binds it by under 0.01 eV. (−1/−2) is shallow: no deeper state of its hole was found, and a hydrogen-like model with a calculated band mass of 0.26 free-electron masses binds it by roughly 0.024 eV. No positive state was found to be stable in the gap.", "Counting from the valence-band top, the study from r²SCAN's energies, in the same gap, has (0/−1) shallow, under 0.01 eV from the valence-band top by a hydrogen-like model; (−1/−2) shallow, about 0.024 eV from the valence-band top by a hydrogen-like model.", "At a charge of −2, its 5 nearest As (at first 2.67 to 2.83 Å away) move by under 0.05 Å on average, and its 4 nearest Cu (at first 2.82 Å away) move about 0.1 Å inwards.", "In HSE06 some of the charge is in a band at a charge of −1, so that state is left out.", "These further numbers aren't settled. A state at a charge of −1 isn't counted, since some of the charge is in a band. If it is counted, then by HSE06's own states, at −1 and −2, (−1/−2) lies 0.34 eV inside the valence band. The energy of so spread a hole depends on the cell. At its one k-point, the perfect crystal's highest filled level lies 0.73 eV below the valence-band top, and the hole gains up to 0.17 eV by exchange with itself.", "The remaining notes are on the crystal's structure and ground state.", "Another structure of this formula, in space group Pnma, lies 7 meV per atom below the crystal.", "In r²SCAN, a gap as narrow as this crystal's is often half the real one, or less."], "on_the_method": {"known_error": "This sort of defect wasn't checked systematically, but donors' levels deeper than 0.1 eV were 0.3 eV from measured ones on average, and anion vacancies' 0.5 eV."}}, "run_times": {"this_property": ["Our DFT code, r²SCAN single point (6 atoms, 96 k-points): 6 s on 4 vCPUs (AMD EPYC).", "Our DFT code, HSE06 single point with band energies, 2 runs (6 atoms, 245 k-points, bands at 5 k-points): 74 s to 1.7 min each on 16 vCPUs (AMD EPYC).", "Our DFT code, r²SCAN single point with band energies (6 atoms, 216 k-points, bands at 4 k-points): 7 s on 4 vCPUs (AMD EPYC).", "Our DFT code, r²SCAN DFPT permittivity and Born charges with their ground state (6 atoms, 108 k-points): 3.4 min on 4 vCPUs (AMD EPYC).", "Our DFT code, r²SCAN DFPT Γ-point phonons with their ground state (6 atoms, 108 k-points): 4.2 min on 4 vCPUs (AMD EPYC).", "pydefect, finite-size charge corrections, 17 runs: 2 to 3 s each on 4 vCPUs (AMD EPYC), summing to 37 s.", "Its runs, timed or not, include those on the perfect crystal, and the semilocal search for the defect's structures."]}}